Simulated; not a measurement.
{"formula": "Y3Co2Ge3", "space_group": "Cmcm", "property": "Raman spectrum", "method": {"name": "harmonic modes at Γ, from force constants by displacements in r²SCAN", "program": "The DFT code, with our own scripts for the modes and their symmetries", "known_error": "In our tests on 8 metals, half of 23 measured Raman lines were met within 2.1%, but three were 13 to 15% off."}, "notes": ["Only a few kinds of bond are examined in naming a mode's motion, so it may also stretch others.", "The lines' areas aren't calculated.", "Scattering by magnons is left out.", "The k-points can move a metal's low modes far: in our tests a denser mesh raised one by half in one metal, and made a large imaginary one real in another.", "The remaining notes are on the crystal's structure and ground state.", "r²SCAN puts the magnetic metals Cr, Fe and Co too low in energy beside many of their compounds, so one that has been made can seem unstable, most of all where that element is among its competing phases.", "r²SCAN can give a metal moments that are too large, or that the real one lacks, and can choose the wrong order."], "caution": "Some of these results are doubtful; see the notes after them.", "structure": {"cell": {"a": 4.191, "b": 10.47, "c": 13.938}, "sites": [["Y", "4c", 0, 0.1367, 0.25], ["Y", "8f", 0, 0.4157, 0.1096], ["Co", "8f", 0, 0.29, 0.5867], ["Ge", "4c", 0, 0.8336, 0.25], ["Ge", "8f", 0, 0.122, 0.0411]], "relaxed_in": "r²SCAN", "starting_structure": "a calculated one from the Materials Cloud three-dimensional crystals database, as copied in the data set Massive Atomic Diversity"}, "values": {"lines_allowed_by_symmetry": 24, "strongest_line_cm-1": null, "strongest_line_percent_of_area": null, "strongest_line_efficiency_1e-9_per_cm_per_sr": null, "total_efficiency_1e-9_per_cm_per_sr": null, "lines": [{"frequency_cm-1": 75, "symmetry": "Ag", "kinetic_energy_and_motion": "Y 63%, Ge 32%"}, {"frequency_cm-1": 76, "symmetry": "B1g", "kinetic_energy_and_motion": "Y 76%, Ge 23%"}, {"frequency_cm-1": 102, "symmetry": "B3g", "kinetic_energy_and_motion": "Ge 41%, Co 37%, Y 22%"}, {"frequency_cm-1": 114, "symmetry": "B3g", "kinetic_energy_and_motion": "Y 71%, Ge 28%"}, {"frequency_cm-1": 116, "symmetry": "B2g", "kinetic_energy_and_motion": "Co 57%, Ge 43%"}, {"frequency_cm-1": 117, "symmetry": "B1g", "kinetic_energy_and_motion": "Co 55%, Ge 44%"}, {"frequency_cm-1": 124, "symmetry": "B3g", "kinetic_energy_and_motion": "Ge 37%, Y 36%, Co 28%"}, {"frequency_cm-1": 128, "symmetry": "Ag", "kinetic_energy_and_motion": "Co 39%, Ge 35%, Y 26%"}, {"frequency_cm-1": 138, "symmetry": "Ag", "kinetic_energy_and_motion": "Y 46%, Co 34%, Ge 20%"}, {"frequency_cm-1": 142, "symmetry": "B3g", "kinetic_energy_and_motion": "Y 39%, Co 34%, Ge 27%"}, {"frequency_cm-1": 143, "symmetry": "B1g", "kinetic_energy_and_motion": "Y 93%"}, {"frequency_cm-1": 145, "symmetry": "Ag", "kinetic_energy_and_motion": "Ge 43%, Co 40%, Y 17%"}, {"frequency_cm-1": 150, "symmetry": "B2g", "kinetic_energy_and_motion": "Y 98%"}, {"frequency_cm-1": 156, "symmetry": "B3g", "kinetic_energy_and_motion": "Co 41%, Y 34%, Ge 25%"}, {"frequency_cm-1": 175, "symmetry": "Ag", "kinetic_energy_and_motion": "Y 56%, Co 29%"}, {"frequency_cm-1": 188, "symmetry": "B3g", "kinetic_energy_and_motion": "Ge 51%, Y 45%"}, {"frequency_cm-1": 189, "symmetry": "Ag", "kinetic_energy_and_motion": "Y 50%, Ge 47%"}, {"frequency_cm-1": 193, "symmetry": "Ag", "kinetic_energy_and_motion": "Ge 58%, Co 36%; stretches Co–Ge"}, {"frequency_cm-1": 194, "symmetry": "B3g", "kinetic_energy_and_motion": "Co 52%, Ge 38%; stretches Co–Ge"}, {"frequency_cm-1": 197, "symmetry": "B1g", "kinetic_energy_and_motion": "Ge 71%, Y 28%"}, {"frequency_cm-1": 206, "symmetry": "Ag", "kinetic_energy_and_motion": "Ge 51%, Y 37%"}, {"frequency_cm-1": 218, "symmetry": "B3g", "kinetic_energy_and_motion": "Ge 54%, Y 44%"}, {"frequency_cm-1": 262, "symmetry": "B2g", "kinetic_energy_and_motion": "Ge 57%, Co 41%; stretches Co–Ge"}, {"frequency_cm-1": 265, "symmetry": "B1g", "kinetic_energy_and_motion": "Ge 56%, Co 43%; stretches Co–Ge"}], "optical_modes_by_where_symmetry_allows_them": {"Raman": "8Ag + 5B1g + 3B2g + 8B3g", "infrared": "7B1u + 7B2u + 4B3u", "neither Raman nor infrared": "3Au"}}, "ground_state": {"method": "r²SCAN", "program": "dft", "energy_above_hull_meV_per_atom": 11, "magnetic_order": "antiferromagnetic"}, "notes_on_the_results": {"notes": ["In r²SCAN the crystal has no gap, so any laser would be in resonance.", "A separate calculation of its harmonic spectrum, by frozen waves, found no imaginary mode at its own wavevectors."]}, "run_times": {"this_property": ["r²SCAN finite-difference Γ-point phonons with their ground state (32 atoms, 144 k-points, spin-polarised): 5.7 h on 16 vCPUs (Intel Xeon)."]}}